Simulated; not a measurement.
{"formula": "Cs2BiPuO6", "space_group": "Fm-3m", "property": "magnetic ground state among collinear orders", "method": {"name": "r²SCAN+U (U = 1 eV on Pu)", "program": "dft", "known_error": "Our tests don't give its error for the magnetic order of a compound of Np or Pu, and it can choose the wrong order, or give one to a crystal that really has none."}, "notes": ["The moments are spins alone, and a site's is that within a sphere whose radius is about 0.4 of its atom's shortest bond.", "The values with spin–orbit coupling rest on a further run, with no atom moved and the spins started along c. All the others leave it out. A small change in an actinide's spin doesn't show that the coupling matters little.", "The moments on plutonium are the spins alone, without the orbital moment, which opposes the spin and is usually as large or larger. The real moments on plutonium, and their order, may be quite different, or they may vanish.", "With spin–orbit coupling a gap in r²SCAN+U is usually too narrow, so it needn't be nearer the real one than the gap without."], "caution": "Some of these results are doubtful; see the notes after them.", "structure": {"cell": {"a": 8.824}, "sites": [["Cs", "8c", 0.25, 0.25, 0.25], ["Bi", "4a", 0, 0, 0], ["Pu", "4b", 0.5, 0.5, 0.5], ["O", "24e", 0.2701, 0, 0]], "relaxed_in": "r²SCAN+U (U = 1 eV on Pu)", "starting_structure": "a calculated one from the Alexandria database"}, "values": {"magnetic_order": "antiferromagnetic", "kind_of_order_is_decided_in_this_method": true, "net_moment_μB_per_formula_unit": 0.0, "site_moments_μB": {"Pu": [1.43, -1.43], "O": [0.08, -0.08]}, "with_spin_orbit": {"sizes_of_spin_moments_μB": {"Pu": 1.3}}, "without_it_on_the_same_k_points": {"sizes_of_spin_moments_μB": {"Pu": 1.43}}, "list_of_orders": [{"order": "the ground state's order (spins opposed in half of the Pu–Pu pairs at 6.24 Å)", "energy_meV_per_magnetic_atom": -26}, {"order": "spins opposed in 2/3 of the Pu–Pu pairs at 6.24 Å", "energy_meV_per_magnetic_atom": -6.4}, {"order": "parallel spins", "energy_meV_per_magnetic_atom": 0}, {"order": "no moments", "energy_meV_per_magnetic_atom": 975}]}, "ground_state": {"method": "r²SCAN+U", "program": "dft", "energy_above_hull_meV_per_atom": 62}, "notes_on_the_results": {"notes": ["By their coarse meshes of k-points, the list's energies can be several meV off.", "Spins are opposed in half of the Pu–Pu pairs at 6.24 Å and in all at 8.82 Å. The spins form alternating (111) layers, 5.1 Å apart. With its spins parallel, the net moment is 1.00 μB per formula unit, which counts the spin outside the spheres too.", "This is the lowest state found from four collinear starts. The list's distances and energies, per Pu, are from rougher runs with fewer k-points, on the structure relaxed from parallel spins. With the two compared states relaxed and with the full k-points, this state lies 26 meV per Pu below parallel spins. In the list, the state at +975 is a metal.", "The electrons with a U may settle in several states, and this is the lowest that a search found in this cell."]}}